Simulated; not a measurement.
{"formula": "Cr2TiS4", "space_group": "C2/m", "property": "phonon-limited electrical resistivity", "method": {"name": "Harmonic phonons and their coupling to each spin's electrons by linear response in PBEsol, without spin–orbit coupling, and then the Boltzmann equation with the spins held in the ground state's order, whose result our own script scales to the converged plasma energies", "program": "dft", "known_error": "It leaves out magnons and disorder of the spins, and in our tests it gave 0.24 to 0.79 times the measured resistivities of seven magnets that are ordered at 300 K, and Fe's current a polarisation of 21%, against 77% measured in a film (arXiv:2412.20531)."}, "notes": ["The mesh of phonons stands for a supercell 11 Å wide.", "The resistivity that is given without an axis is the inverse of the conductivity's mean over directions, any mean free path is a mean too, and each plasma energy a root mean square.", "Magnons and disorder of the spins are left out. They add to the resistivity and mix the two spins' currents, the more so the nearer the ordering temperature is, which isn't calculated here.", "A magnet's phonons are interpolated plainly, with no correction from the mesh for the Fermi surface, which can put λ a fifth or more off.", "These numbers are for spins that are held in order, which can itself make directions differ. If the real crystal orders only below 300 K, or not at all, then at 300 K its current isn't polarised, and any disordered moments may scatter more than the phonons do.", "It's in PBEsol since we don't run r²SCAN's linear response on magnets.", "The remaining notes are on the crystal's structure and ground state.", "r²SCAN can give a metal moments that are too large, or that the real one lacks, and can choose the wrong order."], "caution": "Some of these results are doubtful; see the notes after them.", "structure": {"cell": {"a": 13.012, "b": 3.469, "c": 6.141, "beta": 117.68}, "sites": [["Cr", "4i", 0.2639, 0, 0.2781], ["Ti", "2a", 0, 0, 0], ["S", "4i", 0.1292, 0, 0.4477], ["S", "4i", 0.3649, 0, 0.0245]], "relaxed_in": "r²SCAN", "starting_structure": "a calculated one from the Materials Project"}, "values": {"resistivity_300K_microohm_cm": 83, "principal_resistivity_300K_microohm_cm": [69, 91, 94], "current_weighted_mean_free_path_300K_nm": 3.7, "currents_spin_polarisation_towards_the_majority_percent": 2, "largest_size_of_that_polarisation_along_any_direction_percent": 11, "carriers_by_spin": {"majority": {"plasma_energy_eV": 1.7, "states_at_fermi_level_per_eV_per_atom": 0.27, "electron_phonon_coupling_lambda": 0.39, "transport_electron_phonon_coupling": 0.42}, "minority": {"plasma_energy_eV": 1.4, "states_at_fermi_level_per_eV_per_atom": 0.17, "electron_phonon_coupling_lambda": 0.3, "transport_electron_phonon_coupling": 0.33}}}, "ground_state": {"method": "r²SCAN", "program": "dft", "energy_above_hull_meV_per_atom": 10, "magnetic_order": "ferromagnetic", "kind_of_order_is_decided_in_this_method": false}, "notes_on_the_results": {"notes": ["The ground state is a semimetal, whose bands overlap by under 0.5 eV, so the values depend strongly on where the functional puts the bands' edges. Two such crystals that we compared with measurements got only about a third of their measured resistivities.", "The values aren't for the structure given, but for the one to which it relaxes again in PBEsol, where its volume is 8.9% smaller. The moments within its atoms' spheres are 29% below the ground state's, and its net moment is 5.89 μB per formula unit, against the ground state's 7.95.", "The current is shared between the spins by Ziman's formula, as if only phonons scattered, and no collision flipped a spin. Its polarisation is then +2% in the mean over directions, and runs from −11% to +10% with the direction.", "Any mean free path isn't scaled to the converged plasma energies, and its convergence wasn't checked. With an eighth of the points on the mesh for the Fermi surface, the resistivity differs by up to 1%. For any spin that carries much of the current, the full mesh's density of states is within 3% of the converged one. The phonons' own mesh wasn't refined. At q = (0, 0, 0.5), q = (0.5, 0.5, 0) and q = (1, 0, −0.5) in the reciprocal axes of the cell that is given, where a distortion would double the primitive cell, the phonons are merely interpolated, so an instability there could be missed.", "In PBEsol the crystal relaxed again to a volume 9% smaller than the ground state's. So a difference from a value for the structure given may be partly the structure's.", "The remaining notes are on the crystal's structure and ground state.", "The magnetic order is undecided, since the lowest states are too close to rank with confidence.", "The gap depends on the order: in r²SCAN and on the same k-points, another state, with opposed spins and no net moment, has a gap of 0.24 eV.", "A non-collinear magnetic order, of which none was calculated, is likely to be lower.", "The ground state's bands, in r²SCAN, touch or overlap only slightly, and that functional can close a real gap."]}, "run_times": {"this_property": ["PBEsol single point (7 atoms, 80 k-points, spin-polarised): 16 s on 4 vCPUs (Intel Xeon).", "PBEsol single point (7 atoms, 972 k-points, spin-polarised): 10 s on 16 vCPUs (AMD EPYC).", "PBEsol relaxation (7 atoms, 288 k-points, spin-polarised, 6 steps): 11 s on 16 vCPUs (AMD EPYC).", "PBEsol DFPT electron–phonon coupling with its ground state and Boltzmann resistivity (7 atoms, 324 k-points, 12-point q-mesh, 6,144-point fine k- and q-mesh, spin-polarised): 33 min on 60 vCPUs (Intel Xeon).", "Together these used 33 vCPU-hours."]}}